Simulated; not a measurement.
{"formula": "RbI", "space_group": "Fm-3m", "property": "the elastic constants, and the bulk, shear and Young's moduli", "method": {"name": "small strains, starting from the crystal as relaxed in LAK", "program": "VASP 6.6.1", "run_in": "LAK", "as_run": ["VASP strained the relaxed crystal, in LAK."], "in_general": "The cell is strained slightly along each independent direction, its atoms are relaxed, and the elastic constants are read from the stresses, in the ground state's own method and magnetic order. The moduli are Hill's means for a dense polycrystal at 0 K. They say how a perfect crystal gives at first, and nothing of when it yields or breaks. Our DFT code, VASP or ABINIT gives the forces and stresses, and our own scripts fit the constants to them. Outside our DFT code they also relax the atoms, and they correct VASP's stress for its cutoff."}, "notes": ["VASP strained the relaxed crystal, in LAK."], "caution": "Some of these results are doubtful; see the notes after them.", "structure": {"cell": {"a": 7.35}, "sites": [["Rb", "4a", 0, 0, 0], ["I", "4b", 0.5, 0.5, 0.5]], "relaxed_in": "LAK", "starting_structure": "a measured one from the Crystallography Open Database"}, "values": {"bulk_modulus_in_GPa": 14, "shear_modulus_in_GPa": 6, "Young's_modulus_in_GPa": 16}, "notes_on_the_results": {"notes": ["Elastic constants in GPa (atoms relaxed under strains of about 1%): C₁₁ = 34.3, C₁₂ = 3.3, C₄₄ = 3.0.", "A polycrystal, by Hill's mean: bulk modulus 13.6 GPa, shear modulus 6.2 GPa, Young's modulus 16.1 GPa, Poisson's ratio 0.30. The crystal is so anisotropic that the mean is only a rough guide, since Reuss's and Voigt's bounds put the shear modulus between 4.4 and 8.0 GPa."]}, "run_times": {"this_calculation": ["The learned potential PET-OMat, finite-difference Hessian to precondition DFT's relaxation, 2 runs (2 atoms): 1 s each on 4 vCPUs (AMD EPYC).", "VASP, LAK relaxation in a fixed cell for the elastic constants, 2 runs (2 atoms, 6×6×6 k-mesh, 1 step): 74 to 75 s each on 4 vCPUs (AMD EPYC).", "Together these used 10 vCPU-minutes."]}}